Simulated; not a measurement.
{"formula": "Ba4Bi2O", "space_group": "I4mm", "property": "relaxed structure and formation energy", "method": {"name": "r²SCAN+rVV10", "program": "our DFT code", "known_error": "On compounds with a large volume per atom in our tests, it missed measured formation enthalpies by 0.06 eV per atom and volumes by 1.7% on average."}, "notes": ["A learned potential took the relaxation's first steps, and DFT finished it. No distortion of lower symmetry was looked for, except any that an order of spins or orbitals brings, so the crystal may be unstable against one.", "The values with spin–orbit coupling rest on a further run, with no atom moved. All the others leave it out. In our tests on six compounds, our DFT code and VASP differed by 0.01 eV per atom on average in the coupling's effect on the formation energy.", "The hull is built from a list of measured and predicted phases of these elements, in the same method. Most of those were relaxed by a learned potential and then loosely by DFT, which in a few left the potential's cell as it was.", "Without spin–orbit coupling, which lowers free atoms of Tl, Pb, Bi and Po, the cohesive energy is too high.", "A label such as Ba1 counts that element's sites, in the structure's order.", "The formation energy is relative to bcc Ba, rhombohedral Bi and O₂ molecules.", "The relaxed crystal is itself among the listed phases, one from the Materials Project.", "Its two gaps alone don't show whether spin–orbit coupling has inverted the bands.", "Without spin–orbit coupling, the gap in r²SCAN+rVV10 of a compound of Pb, Bi or Po can be far wider than the real one, as it is in PbTe and Bi₂Te₃.", "With spin–orbit coupling a gap in r²SCAN+rVV10 is usually too narrow, unless the bands are inverted, so it needn't be nearer the real one than the gap without."], "structure": {"cell": {"a": 5.26, "c": 18.766}, "sites": [["Ba", "2a", 0, 0, 0], ["Ba", "2a", 0, 0, 0.3436], ["Ba", "4b", 0, 0.5, 0.1632], ["Bi", "2a", 0, 0, 0.5276], ["Bi", "2a", 0, 0, 0.8024], ["O", "2a", 0, 0, 0.144]], "relaxed_in": "r²SCAN+rVV10", "before_relaxation": {"source": "a calculated one from the Materials Project", "space_group": "I4mm", "cell": {"a": 5.327, "c": 19.007}, "sites": [["Ba", "2a", 0, 0, 0], ["Ba", "2a", 0, 0, 0.3447], ["Ba", "4b", 0, 0.5, 0.1628], ["Bi", "2a", 0, 0, 0.5277], ["Bi", "2a", 0, 0, 0.802], ["O", "2a", 0, 0, 0.1425]]}}, "values": {"formation_energy_eV_per_atom": -1.729, "energy_above_hull_meV_per_atom": 0, "cohesive_energy_eV_per_atom": 4.14, "band_gap_eV": 0.86, "gap_is_direct": true, "least_direct_gap_eV": 0.86, "density_g_per_cm3": 6.29, "volume_Å3_per_atom": 37.08, "magnetic_order": "none", "formation_energy_with_spin_orbit_eV_per_atom": -1.715, "band_gap_with_spin_orbit_eV": 0.34, "least_direct_gap_with_spin_orbit_eV": 0.34, "dimensions_of_bonding": 3, "is_polar": true, "nearest_neighbours_Å": {"Ba–O": 2.65, "Ba–Bi": 3.45}, "neighbours": {"Ba1": "1 O at 2.70 Å and 5 Bi (1 at 3.71 and 4 at 3.76 Å)", "Ba2": "5 Bi (1 at 3.45 and 4 at 3.80 Å)", "Ba3": "2 O at 2.65 Å (164° apart), 4 Bi (2 at 3.66 and 2 at 3.71 Å) and 4 Ba at 3.72 Å", "Bi1": "9 Ba (1 at 3.45, 4 at 3.66 and 4 at 3.76 Å)", "Bi2": "9 Ba (5 at 3.71 and 4 at 3.80 Å)", "O": "5 Ba (4 at 2.65 and 1 at 2.70 Å) [OBa₅ square pyramid]"}, "lowest_mixture_of_other_formulas": [{"formula": "Ba7Bi3O2", "space_group": "I4/mmm", "share_of_atoms": 0.571, "formation_energy_eV_per_atom": -1.731, "structure_is_from": "Alexandria"}, {"formula": "Ba5Bi3O", "space_group": "I4/mcm", "share_of_atoms": 0.429, "formation_energy_eV_per_atom": -1.587, "structure_is_from": "Alexandria"}], "energy_above_that_mixture_meV_per_atom": -60}, "notes_on_the_results": {"notes": ["Another structure of this formula, one built by analogy with a form of Ba₄Sb₂O, in space group I4/mmm, lies 5 meV per atom above the crystal, which counts as a tie, and has nearly the same volume.", "No moments survive from a start with parallel spins.", "The band gap is direct, at the zone-boundary point k = (0, 0, 1). Here k is in the reciprocal axes of the conventional cell."]}, "run_times": {"relaxation_and_ground_state": ["The learned potential PET-MAD, first guess at the structure, which DFT may not use (7 atoms): 10 s on 4 vCPUs (Intel Xeon).", "Our DFT code, r²SCAN+rVV10 single point, 2 runs (7 atoms): 20 s (75 k-points) and 47 s (36 k-points, spin-polarised) on 4 vCPUs (AMD EPYC).", "Our DFT code, r²SCAN+rVV10 relaxation (7 atoms, 64 k-points, 9 steps): 2.5 min on 4 vCPUs (Intel Xeon).", "Our DFT code, r²SCAN+rVV10 relaxation (7 atoms, 147 k-points, 2 steps): 19 s on 16 vCPUs (AMD EPYC).", "Our DFT code, r²SCAN+rVV10 single point with band energies, 2 runs (7 atoms, 100 k-points): 15 s (bands at 3 k-points) and 36 s (bands at 59 k-points) on 4 vCPUs (AMD EPYC).", "Our DFT code, r²SCAN+rVV10+SOC single point with band energies, 2 runs (7 atoms, 75 k-points): 22 s (bands at 7 k-points) and 61 s (with a search for the band edges) on 16 vCPUs (AMD EPYC).", "Together these used 46 vCPU-minutes."]}}